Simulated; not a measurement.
{"formula": "Cu2NpBr6", "space_group": "P2_1/c", "property": "relaxed structure and formation energy", "method": {"name": "r²SCAN+U+rVV10 (U = 3 eV on Cu)", "program": "dft", "known_error": "On oxides, oxysalts and halides of mono- and divalent Cu in our tests, each left out of the fit of its elements' energies, it missed measured formation enthalpies by 0.02 eV per atom on average."}, "notes": ["The values with spin–orbit coupling rest on a further run, with no atom moved and the spins started along c. All the others leave it out. With Pa to Cm we haven't tested the coupling's effect on the formation energy against measurement, and it can differ much between functionals and between programs.", "The hull is built from a list of measured and predicted phases of these elements, in the same method. Most of those were relaxed by a learned potential and then loosely by DFT, which in a few left the potential's cell as it was.", "The energies of the metals with a U, and of O₂, F₂ and Cl₂, each have a shift that is fitted to measured formation enthalpies.", "A label such as Br1 counts that element's sites, in the structure's order.", "The formation energy is relative to Cu's fitted energy, α-Np and solid Br₂.", "A partly filled 5f shell has several states in r²SCAN, and a calculation can end in one that is up to 0.1 eV per atom above the lowest, with another gap and another ranking of the magnetic orders.", "The moments on neptunium are the spins alone, without the orbital moment, which opposes the spin and is usually as large or larger. The real moments on neptunium, and their order, may be quite different, or they may vanish.", "Neptunium has no stable isotope, so this crystal is radioactive.", "Its gap is called direct or indirect in the zone of the magnetic cell, which is twice as large as the crystal's primitive cell and folds its bands. r²SCAN puts the filled 5f levels of neptunium too high and the empty ones too low, so the real gap may be much wider than r²SCAN's, as it was by 1.5 to 2 eV in our tests of three dioxides.", "r²SCAN+U+rVV10 can choose the wrong magnetic order, or give one to a crystal that really has none."], "caution": "Some of these results are doubtful; see the notes after them.", "values": {"formation_energy_eV_per_atom": -1.138, "energy_above_hull_meV_per_atom": 0, "band_gap_eV": 1.38, "gap_is_direct": true, "least_direct_gap_eV": 1.38, "density_g_per_cm3": 5.38, "volume_Å3_per_atom": 28.91, "magnetic_order": "antiferromagnetic", "kind_of_order_is_decided_in_this_method": true, "net_moment_μB_per_formula_unit": 0.0, "formation_energy_with_spin_orbit_eV_per_atom": -1.131, "band_gap_with_spin_orbit_eV": 1.35, "dimensions_of_bonding": 1, "is_polar": false, "nearest_neighbours_Å": {"Cu–Br": 2.35, "Np–Br": 2.77}, "neighbours": {"Cu": "4 Br (3 at 2.35 to 2.38 and 1 at 3.33 Å), 1 Cu at 2.91 Å and 1 Np at 3.27 Å [CuBr₃ trigonal plane; 1 more Br at 3.64 Å]", "Np": "6 Br (2 at 2.77 and 4 at 2.79 Å) and 2 Cu at 3.27 Å [NpBr₆ octahedron]", "Br1": "1 Cu at 2.35 Å and 1 Np at 2.79 Å", "Br2": "1 Cu at 2.37 Å and 1 Np at 2.77 Å", "Br3": "2 Cu at 2.38 and 3.33 Å and 1 Np at 2.79 Å"}, "lowest_mixture_of_other_formulas": [{"formula": "NpBr3", "space_group": "P6_3/m", "share_of_atoms": 0.444, "formation_energy_eV_per_atom": -1.952, "structure_is_from": "the Materials Project"}, {"formula": "Cu3Br4", "space_group": "P-43m", "share_of_atoms": 0.389, "formation_energy_eV_per_atom": -0.489, "structure_is_from": "OQMD"}, {"formula": "CuBr2", "space_group": "C2/m", "share_of_atoms": 0.167, "formation_energy_eV_per_atom": -0.451, "structure_is_from": "the Materials Project"}], "energy_above_that_mixture_meV_per_atom": -5}, "structure": {"cell": {"a": 6.55, "b": 6.719, "c": 13.373, "beta": 117.86}, "sites": [["Cu", "4e", 0.551, 0.0996, 0.1058], ["Np", "2a", 0, 0, 0], ["Br", "4e", 0.0582, 0.682, 0.3278], ["Br", "4e", 0.2529, 0.1738, 0.4947], ["Br", "4e", 0.4045, 0.6782, 0.6621]], "relaxed_in": "r²SCAN+U+rVV10 (U = 3 eV on Cu)", "before_relaxation": {"source": "a calculated one from the Alexandria database", "space_group": "P2_1/c", "cell": {"a": 6.629, "b": 8.035, "c": 13.805, "beta": 112.83}, "sites": [["Cu", "4e", 0.4949, 0.1333, 0.0629], ["Np", "2a", 0, 0, 0], ["Br", "4e", 0.1483, 0.7395, 0.3918], ["Br", "4e", 0.1909, 0.2462, 0.4259], ["Br", "4e", 0.3908, 0.5344, 0.6772]]}}, "notes_on_the_results": {"notes": ["DFT reaches this structure both by itself and after a learned potential has taken the relaxation's first steps. No distortion of lower symmetry was looked for, except any that an order of spins or orbitals brings, so the crystal may be unstable against one.", "The lowest orders that were compared lie within 1 meV per magnetic atom of each other, so in this method the crystal would order only below about 10 K, if at all, unless other pairs of spins couple more strongly.", "The crystal's relaxation moved far from the starting structure.", "Through its 4 Br, Cu shares an edge with 1 Np, and corners with 2 Cu (Cu–Br–Cu 141°) and 2 Np. Through its 6 Br, Np shares edges with 2 Cu, and corners with 4 Cu.", "The strongest bonds, judged by their lengths, form chains, and the shortest contact between those is Cu–Br at 3.33 Å.", "Occupations of the d shells' natural orbitals, out of 1 for each spin, with U = 3 eV on Cu: Cu, 1.00, 0.99 × 2, 0.98, 0.97 in both spins."]}, "run_times": {"relaxation_and_ground_state": ["The learned potential PET-OMat, first guess at the structure, which DFT may not use (18 atoms): 16 s on 4 vCPUs (AMD EPYC).", "r²SCAN+U+rVV10 single point, 18 runs (spin-polarised): from 30 s (18 atoms, 12 k-points, light settings) to 7.4 min (36 atoms, 20 k-points, light settings) on 16 vCPUs, summing to 39 min.", "r²SCAN+U+rVV10 single point, 2 runs (18 atoms, spin-polarised, light settings): 2.9 min (12 k-points) and 5.0 min (16 k-points) on 4 vCPUs (Intel Xeon).", "r²SCAN+U+rVV10 relaxation, 7 runs (spin-polarised): from 66 s (18 atoms, 12 k-points, 2 steps) to 13 min (18 atoms, 16 k-points, 19 steps) on 16 vCPUs, summing to 36 min.", "r²SCAN+U+rVV10 single point with band energies, 4 runs (36 atoms, spin-polarised): from 2.1 min (9 k-points, bands at 13 k-points) to 10 min (48 k-points, bands at 38 k-points) on 16 vCPUs, summing to 19 min.", "r²SCAN+U+rVV10+SOC single point with band energies (36 atoms, 9 k-points, bands at 13 k-points): 15 min on 32 vCPUs (Intel Xeon).", "Together these used 34 vCPU-hours."]}}